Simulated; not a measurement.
{"series": "Ions by the loss of H from HfCpₙH, in the gas", "what_changes": "the number of Cp ligands, n", "about": "These values are gathered from the members' own records, and the series may have further members that aren't given here. A pair of members is compared in the methods that have both. The methods disagree on it if two put it in opposite orders, each by more than any stated margin, and it's otherwise too close to tell if one is within that margin. Signs are counted likewise. A percentage is null where the mean size is within the margin. Agreement between methods doesn't show that they're right.", "quantities": [{"quantity": "the threshold at 0 K of dissociative attachment, with the electron on what is lost, in eV", "methods_and_checks": ["A threshold is the least energy that an electron has to bring for the parts at rest, with no barrier or resonance calculated, and a negative one means that the step gives out energy. Single points in PySCF, in a triple-zeta basis with diffuse functions (quadruple zeta for CCSD(T)), on ωB97X-D3(BJ) structures, with a shared spin–orbit shift and, unless the value is vertical, zero-point energy. A member may never have been made. Each ion has the lowest form that any start reached. Other isomers weren't searched for, and may lie lower. Thresholds of attachment aren't checked against measurements."], "members": [{"member": "e⁻ + HfH → Hf + H⁻", "note": "One determinant may give only part of the spin–orbit lowering of the free Hf, so thresholds that produce it may be too high.", "ωB97M-V": 1.99, "PBE0-D3(BJ)": 2.07, "r²SCAN-D4": 2.13, "B2GP-PLYP-D3(BJ)": 2.14, "CCSD(T)": 2.08}, {"member": "e⁻ + HfCpH → HfCp + H⁻", "note": "The methods disagree on the spin of HfCpH: the triplet is lower in r²SCAN-D4, by up to 0.05 eV. The relaxed HfCpH is taken as the singlet in every method. In ωB97M-V, HfCpH is a mixture of spins (⟨S²⟩ is 0.52, against 0.00 for a pure singlet), and no energy is corrected for that. Its own record has more doubts.", "ωB97M-V": 2.34, "PBE0-D3(BJ)": 2.42, "r²SCAN-D4": 2.42, "B2GP-PLYP-D3(BJ)": 2.52, "CCSD(T)": 2.22}, {"member": "e⁻ + HfCp2H → HfCp2 + H⁻", "note": "The singlet of HfCp2 lies too close to its triplet to be sure of its spin.", "ωB97M-V": 2.69, "PBE0-D3(BJ)": 2.64, "r²SCAN-D4": 2.59, "B2GP-PLYP-D3(BJ)": 2.82}], "agreement": {"margin": 0.05, "all methods": {"on_each_member's_sign": {"agree": 3, "disagree": 0}, "on_each_pair's_order": {"agree": 3, "disagree": 0}}, "PBE0-D3(BJ) against ωB97M-V": {"on_each_member's_sign": {"agree": 3, "disagree": 0}, "on_each_pair's_order": {"agree": 3, "disagree": 0}, "mean_difference": 0.0367, "mean_absolute_difference_as_percent_of_the_mean_size": 3.0, "mean_absolute_difference_in_changes_between_members_as_percent_of_their_mean_size": 18.6}, "r²SCAN-D4 against ωB97M-V": {"on_each_member's_sign": {"agree": 3, "disagree": 0}, "on_each_pair's_order": {"agree": 3, "disagree": 0}, "mean_difference": 0.04, "mean_absolute_difference_as_percent_of_the_mean_size": 4.6, "mean_absolute_difference_in_changes_between_members_as_percent_of_their_mean_size": 34.3}, "B2GP-PLYP-D3(BJ) against ωB97M-V": {"on_each_member's_sign": {"agree": 3, "disagree": 0}, "on_each_pair's_order": {"agree": 3, "disagree": 0}, "mean_difference": 0.153, "mean_absolute_difference_as_percent_of_the_mean_size": 6.6, "mean_absolute_difference_in_changes_between_members_as_percent_of_their_mean_size": 7.1}, "CCSD(T) against ωB97M-V": {"on_each_member's_sign": {"agree": 2, "disagree": 0}, "on_each_pair's_order": {"agree": 1, "disagree": 0}, "mean_difference": -0.015, "mean_absolute_difference_as_percent_of_the_mean_size": 4.8, "mean_absolute_difference_in_changes_between_members_as_percent_of_their_mean_size": 60.0}}}, {"quantity": "the threshold at 0 K of dissociative ionisation, in eV", "methods_and_checks": ["A threshold is the least energy that an electron has to bring for the parts at rest, with no barrier or resonance calculated, and a negative one means that the step gives out energy. Single points in PySCF, in a triple-zeta basis with diffuse functions (quadruple zeta for CCSD(T)), on ωB97X-D3(BJ) structures, with a shared spin–orbit shift and, unless the value is vertical, zero-point energy. A member may never have been made. Each ion has the lowest form that any start reached. Other isomers weren't searched for, and may lie lower. The check that follows covers only the members that are marked as within it. On 16 measured thresholds of dissociative ionisation (of halomethanes, three hydrides and three carbonyls), ωB97M-V is off by a mean of 0.25 eV (2.1%), which passes the limit of 3% that was set beforehand, as do its trends."], "members": [{"member": "e⁻ + HfH → Hf⁺ + H + 2 e⁻", "note": "The spin–orbit shift, which is only rough for a transition metal's ions, is 0.11 eV for this value. In ωB97M-V, Hf⁺ is a mixture of spins (⟨S²⟩ is 0.91, against 0.75 for a pure doublet), and no energy is corrected for that. Its own record has more doubts.", "ωB97M-V": 9.21, "PBE0-D3(BJ)": 9.23, "r²SCAN-D4": 9.35, "B2GP-PLYP-D3(BJ)": 9.14, "CCSD(T)": 9.23}, {"member": "e⁻ + HfCpH → HfCp⁺ + H + 2 e⁻", "note": "The methods disagree on the spin of HfCpH: the triplet is lower in r²SCAN-D4, by up to 0.05 eV. The relaxed HfCpH is taken as the singlet in every method. The methods disagree on the spin of HfCp⁺: the triplet is lower in PBE0-D3(BJ) and r²SCAN-D4, by up to 0.08 eV. The relaxed HfCp⁺ is taken as the singlet in every method. Its own record has more doubts.", "ωB97M-V": 9.07, "PBE0-D3(BJ)": 8.91, "r²SCAN-D4": 9.0, "B2GP-PLYP-D3(BJ)": 8.96, "CCSD(T)": 9.1}, {"member": "e⁻ + HfCp2H → HfCp2⁺ + H + 2 e⁻", "ωB97M-V": 8.68, "PBE0-D3(BJ)": 8.53, "r²SCAN-D4": 8.66, "B2GP-PLYP-D3(BJ)": 8.62}], "agreement": {"margin": 0.05, "all methods": {"on_each_member's_sign": {"agree": 3, "disagree": 0}, "on_each_pair's_order": {"agree": 3, "disagree": 0}}, "PBE0-D3(BJ) against ωB97M-V": {"on_each_member's_sign": {"agree": 3, "disagree": 0}, "on_each_pair's_order": {"agree": 3, "disagree": 0}, "mean_difference": -0.0967, "mean_absolute_difference_as_percent_of_the_mean_size": 1.2, "mean_absolute_difference_in_changes_between_members_as_percent_of_their_mean_size": 34.0}, "r²SCAN-D4 against ωB97M-V": {"on_each_member's_sign": {"agree": 3, "disagree": 0}, "on_each_pair's_order": {"agree": 3, "disagree": 0}, "mean_difference": 0.0167, "mean_absolute_difference_as_percent_of_the_mean_size": 0.9, "mean_absolute_difference_in_changes_between_members_as_percent_of_their_mean_size": 39.6}, "B2GP-PLYP-D3(BJ) against ωB97M-V": {"on_each_member's_sign": {"agree": 3, "disagree": 0}, "on_each_pair's_order": {"agree": 3, "disagree": 0}, "mean_difference": -0.08, "mean_absolute_difference_as_percent_of_the_mean_size": 0.9, "mean_absolute_difference_in_changes_between_members_as_percent_of_their_mean_size": 9.4}, "CCSD(T) against ωB97M-V": {"on_each_member's_sign": {"agree": 2, "disagree": 0}, "on_each_pair's_order": {"agree": 1, "disagree": 0}, "mean_difference": 0.025, "mean_absolute_difference_as_percent_of_the_mean_size": 0.3, "mean_absolute_difference_in_changes_between_members_as_percent_of_their_mean_size": 7.1}}}, {"quantity": "the threshold at 0 K of dissociative attachment, with the electron on what remains, in eV", "methods_and_checks": ["A threshold is the least energy that an electron has to bring for the parts at rest, with no barrier or resonance calculated, and a negative one means that the step gives out energy. Single points in PySCF, in a triple-zeta basis with diffuse functions (quadruple zeta for CCSD(T)), on ωB97X-D3(BJ) structures, with a shared spin–orbit shift and, unless the value is vertical, zero-point energy. A member may never have been made. Each ion has the lowest form that any start reached. Other isomers weren't searched for, and may lie lower. Thresholds of attachment aren't checked against measurements."], "members": [{"member": "e⁻ + HfCpH → HfCp⁻ + H", "note": "The methods disagree on the spin of HfCpH: the triplet is lower in r²SCAN-D4, by up to 0.05 eV. The relaxed HfCpH is taken as the singlet in every method. In ωB97M-V, HfCpH is a mixture of spins (⟨S²⟩ is 0.52, against 0.00 for a pure singlet), and no energy is corrected for that. Its own record has more doubts.", "ωB97M-V": 2.87, "PBE0-D3(BJ)": 2.52, "r²SCAN-D4": 2.56, "B2GP-PLYP-D3(BJ)": 2.74, "CCSD(T)": 2.55}, {"member": "e⁻ + HfCp2H → HfCp2⁻ + H", "ωB97M-V": 3.36, "PBE0-D3(BJ)": 2.93, "r²SCAN-D4": 2.9, "B2GP-PLYP-D3(BJ)": 3.14}], "agreement": {"margin": 0.05, "all methods": {"on_each_member's_sign": {"agree": 2, "disagree": 0}, "on_each_pair's_order": {"agree": 1, "disagree": 0}}, "PBE0-D3(BJ) against ωB97M-V": {"on_each_member's_sign": {"agree": 2, "disagree": 0}, "on_each_pair's_order": {"agree": 1, "disagree": 0}, "mean_difference": -0.39, "mean_absolute_difference_as_percent_of_the_mean_size": 12.5, "mean_absolute_difference_in_changes_between_members_as_percent_of_their_mean_size": 16.3}, "r²SCAN-D4 against ωB97M-V": {"on_each_member's_sign": {"agree": 2, "disagree": 0}, "on_each_pair's_order": {"agree": 1, "disagree": 0}, "mean_difference": -0.385, "mean_absolute_difference_as_percent_of_the_mean_size": 12.4, "mean_absolute_difference_in_changes_between_members_as_percent_of_their_mean_size": 30.6}, "B2GP-PLYP-D3(BJ) against ωB97M-V": {"on_each_member's_sign": {"agree": 2, "disagree": 0}, "on_each_pair's_order": {"agree": 1, "disagree": 0}, "mean_difference": -0.175, "mean_absolute_difference_as_percent_of_the_mean_size": 5.6, "mean_absolute_difference_in_changes_between_members_as_percent_of_their_mean_size": 18.4}}}]}